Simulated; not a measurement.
{"material": "amorphous SiO₂/largely crystalline HfO₂ with an oxide layer of 75% Ta and 25% Gd", "family": "dipole layers between amorphous silica and largely crystalline hafnia", "design": {"dopant": "Gd", "codopant": "Ta", "share": 75}, "added_cations_1e14_per_cm2": {"Gd": 1.81, "Ta": 5.44}, "method": "Learned potentials made this structure. NEP89 quenched the two films, and PET-MAD relaxed them, and then, with every mass set to 25 u, melted the middle of the stack at 5000 K, held it at 3200 K for 4.5 ps, cooled it to 1400 K in 9 ps and then to 100 K, and relaxed it. r²SCAN in VASP at 420 eV (PAW, Γ point, dipole correction) then relaxed it for up to 12 steps, towards 0.12 eV/Å. Atoms tagged 0 stayed where the potentials put them, and those tagged 2 moved as one body. A threshold shift is the vacuum step of a blank, which is the same stack with a layer of HfO₂, less this stack's. The learned potential is poor for open 4f shells, so it melted Y in place of Gd, and only the DFT relaxation tells the two apart. There Gd is trivalent, with its 4f electrons held in the core, so their levels are left out of the gap. Our DFT code has no PAW file of Eu, Gd or Yb with 4f in the core, so VASP calculated these cells. The undoped ones are our DFT code's.", "check_against_measurements": "This method missed its check: for six elements, differences between mean shifts were 0.32 V off, where 0.25 was allowed and predicting no change gives 0.44. That supports a large change's direction, and not its size. The other quantities are unchecked. Measured with Gd alone, in other stacks: about −0.35 V from a cap of unknown dose, though +0.11 V without the gate's silicon overlayer (Caraveo-Frescas et al., Applied Physics Letters, 2012).", "limits": "There is no silicon channel, gate metal or fixed charge, and the layer was put at the interface by hand. The potentials have no explicit long-range electrostatics. PET-MAD's energies favour large dipoles more than r²SCAN's do, so it probably exaggerates differences between layers. The slab's free faces can set its gap. The melt's height is fixed by an assumed volume for each oxide, which the added thickness mostly repeats.", "note": "This is one small glass. Its step scatters from glass to glass by 0.6 to 1.2 V, depending on the layer, so only the mean of many is a prediction. A state's shares are of its weight inside VASP's PAW spheres, and another division would give other shares.", "zero_of_the_shifts": "The blank only adds HfO₂ to HfO₂, which should shift nothing, yet its vacuum step lies 0.26 ± 0.05 V from that of the stack with no layer, for an unknown cause. So the zero of these shifts is unsure by about that much, and those from the blank were mostly more negative than the measured ones. This layer's mean shift is negative from the blank and positive from the stack with no layer, so the calculation doesn't show which way it moves a threshold.", "threshold_shift_of_all_cells_V": {"mean": -0.2, "standard_error": 0.069, "cells": 125, "mean_from_the_stack_with_no_layer": 0.067}, "r2SCAN": {"vacuum_step_hafnia_less_silica_eV": -0.952, "slab_gap_eV": 3.508, "highest_filled_state_shares": {"Si": 0.0, "O": 0.82, "Hf": 0.01, "Ta": 0.0, "Gd": 0.16}, "lowest_empty_state_shares": {"Si": 0.01, "O": 0.17, "Hf": 0.01, "Ta": 0.8, "Gd": 0.01}, "threshold_shift_V": -0.574, "largest_force_left_eV_per_angstrom": 0.103, "dopants": {"Gd": {"effective_coordination_number": 3.92, "oxygen_bond_angstrom": 2.19, "share_of_its_oxygens_on_Si": 0.29, "share_of_its_oxygens_on_Hf": 0.29}, "Ta": {"effective_coordination_number": 4.89, "oxygen_bond_angstrom": 1.942, "share_of_its_oxygens_on_Si": 0.28, "share_of_its_oxygens_on_Hf": 0.48}}, "Si_O_Si_bridges": 43, "oxygens_on_one_Si": 10, "O_O_bonds": 0}, "structure_from_the_learned_potentials": {"cell_angstrom": [10.5, 10.5, 30.0], "elements": "Si Si O O Si O Si O Si Si O O O O O O Si O O Si O O Si O O O O O Si O O O O Si O O Si Si O O Si O Si Si O O Si Si O O O O O O Si O O O O O O O Si O O Si O Si Si O O Si O O O Hf Hf O Hf Hf O Hf Hf O O O O O O Hf O O O O O O O O O Hf Hf O O O Hf Hf O O O Hf O O O O Hf O Hf O O Hf Hf O Hf Hf Hf Hf O O O O O Hf O Hf O O O O O Hf O O O Hf Ta Ta O O O O O O O O O O O O Gd O Gd O O O Ta O Ta Ta Ta O", "tags": "10101111000111100010000110110000000110011110001110101001110001100001000111221222111212212211122122212112111212222121112212112121112222112121112211111111111111111111111111", "positions_angstrom": [[10.057, 4.806, 11.41], [3.743, 7.962, 6.346], [8.797, 8.358, 10.659], [6.683, 7.696, 8.241], [6.183, 5.173, 15.742], [1.127, 7.791, 9.668], [7.185, 8.452, 10.985], [2.716, 5.622, 9.422], [7.82, 4.75, 7.399], [2.595, 2.684, 7.675], [5.491, 1.182, 6.512], [2.542, 0.518, 12.496], [6.174, 3.752, 12.619], [5.067, 0.682, 13.227], [6.428, 9.668, 10.187], [7.615, 5.301, 8.917], [2.109, 6.927, 8.655], [10.08, 1.79, 8.512], [6.459, 6.998, 10.627], [6.416, 6.373, 9.125], [4.412, 10.348, 8.474], [3.906, 3.559, 7.995], [4.159, 0.345, 6.938], [0.411, 9.816, 13.208], [6.89, 8.756, 12.548], [9.396, 4.462, 7.236], [3.728, 2.825, 12.503], [4.505, 0.953, 10.772], [6.806, 7.455, 6.629], [1.114, 6.364, 7.523], [6.284, 1.548, 9.009], [2.072, 2.208, 9.112], [2.573, 7.153, 5.494], [4.028, 4.717, 9.116], [5.128, 5.672, 8.463], [0.088, 3.51, 10.542], [9.961, 7.615, 9.74], [6.64, 1.864, 7.443], [7.368, 5.939, 6.374], [10.06, 3.581, 15.017], [9.809, 2.14, 14.27], [0.511, 5.123, 12.736], [0.912, 0.575, 12.388], [9.496, 8.738, 6.701], [3.752, 9.564, 6.046], [1.523, 3.654, 7.002], [3.918, 1.25, 12.223], [0.556, 2.12, 9.775], [4.633, 4.23, 10.528], [0.493, 5.216, 5.306], [8.617, 4.526, 12.172], [6.892, 3.44, 7.166], [0.83, 0.443, 19.122], [9.544, 8.254, 8.262], [1.056, 6.641, 5.931], [9.921, 6.074, 10.383], [9.609, 9.056, 16.431], [0.538, 0.868, 10.812], [3.296, 7.754, 7.91], [2.926, 1.389, 6.785], [8.011, 1.134, 7.046], [8.71, 2.399, 20.418], [4.673, 4.061, 12.122], [10.473, 7.84, 5.749], [5.292, 7.533, 6.014], [9.605, 1.288, 7.018], [10.063, 10.273, 6.636], [5.439, 0.319, 9.636], [0.107, 3.94, 6.298], [7.954, 8.522, 6.159], [10.096, 2.412, 5.909], [7.649, 3.81, 13.256], [0.609, 2.253, 20.996], [8.456, 0.325, 18.801], [1.986, 4.045, 22.877], [8.706, 0.544, 24.259], [7.267, 2.262, 19.085], [4.704, 7.549, 22.683], [3.459, 0.546, 24.268], [6.12, 2.295, 23.158], [4.204, 1.423, 16.389], [8.861, 4.368, 16.692], [1.972, 2.208, 19.297], [9.957, 4.048, 22.673], [8.998, 4.619, 18.654], [9.956, 0.546, 22.677], [4.755, 2.299, 24.635], [2.319, 9.453, 17.156], [4.705, 0.549, 22.681], [0.873, 5.796, 23.158], [6.051, 0.706, 19.298], [8.366, 7.63, 18.999], [3.399, 5.62, 20.419], [9.954, 7.547, 22.674], [1.985, 7.548, 22.878], [6.278, 4.046, 19.154], [10.003, 2.298, 24.633], [7.563, 9.297, 24.682], [7.563, 5.792, 24.688], [7.053, 9.244, 19.34], [6.12, 9.296, 23.161], [5.893, 7.451, 19.138], [5.069, 4.083, 16.043], [2.312, 2.296, 24.694], [9.732, 7.603, 20.536], [9.77, 0.506, 20.498], [0.632, 9.285, 20.954], [2.314, 9.296, 24.693], [8.57, 9.343, 20.847], [3.458, 7.546, 24.27], [7.235, 0.546, 22.867], [4.705, 4.053, 22.683], [1.985, 0.546, 22.88], [5.901, 9.618, 17.499], [0.872, 2.295, 23.162], [5.899, 2.336, 21.075], [7.246, 5.89, 19.328], [5.856, 5.769, 21.019], [10.004, 9.292, 24.633], [8.709, 7.542, 24.26], [9.949, 4.143, 20.524], [7.562, 2.293, 24.682], [4.551, 0.585, 20.617], [4.488, 7.465, 20.552], [0.871, 9.295, 23.162], [1.921, 5.961, 19.097], [7.235, 4.046, 22.868], [7.18, 5.541, 16.986], [3.791, 3.294, 18.678], [2.343, 4.047, 15.044], [7.232, 7.544, 22.875], [3.458, 4.045, 24.269], [10.004, 5.793, 24.63], [8.708, 4.043, 24.258], [0.643, 5.905, 20.947], [3.345, 2.23, 20.826], [4.755, 5.796, 24.645], [8.606, 5.802, 20.828], [2.312, 5.796, 24.689], [4.687, 3.934, 20.51], [0.713, 7.696, 19.02], [8.022, 2.556, 17.164], [4.757, 9.298, 24.639], [6.118, 5.793, 23.166], [0.932, 5.135, 14.633], [4.186, 10.195, 16.945], [4.303, 9.136, 15.235], [9.941, 0.968, 15.342], [3.172, 7.682, 18.964], [10.35, 5.727, 16.039], [8.279, 2.364, 13.664], [3.241, 9.314, 20.782], [1.845, 2.41, 17.243], [3.416, 0.321, 18.844], [7.428, 4.619, 14.723], [5.798, 9.252, 20.988], [4.329, 8.152, 12.894], [6.944, 10.061, 14.962], [0.732, 9.543, 15.401], [2.666, 5.225, 17.373], [8.3, 0.15, 16.546], [2.072, 6.803, 14.54], [0.398, 1.976, 13.103], [4.072, 5.375, 12.887], [3.291, 3.507, 16.807], [1.053, 4.052, 19.25], [3.905, 6.836, 14.031], [5.672, 9.544, 13.833], [1.981, 9.264, 19.286], [5.447, 6.487, 15.099]]}, "structure_after_r2SCAN": {"cell_angstrom": [10.5, 10.5, 30.0], "elements": "Si Si O O Si O Si O Si Si O O O O O O Si O O Si O O Si O O O O O Si O O O O Si O O Si Si O O Si O Si Si O O Si Si O O O O O O Si O O O O O O O Si O O Si O Si Si O O Si O O O Hf Hf O Hf Hf O Hf Hf O O O O O O Hf O O O O O O O O O Hf Hf O O O Hf Hf O O O Hf O O O O Hf O Hf O O Hf Hf O Hf Hf Hf Hf O O O O O Hf O Hf O O O O O Hf O O O Hf Ta Ta O O O O O O O O O O O O Gd O Gd O O O Ta O Ta Ta Ta O", "tags": "10101111000111100010000110110000000110011110001110101001110001100001000111221222111212212211122122212112111212222121112212112121112222112121112211111111111111111111111111", "positions_angstrom": [[10.075, 4.788, 11.311], [3.743, 7.962, 6.346], [8.835, 8.351, 10.625], [6.683, 7.696, 8.241], [6.326, 5.151, 15.581], [1.144, 7.802, 9.666], [7.232, 8.452, 10.942], [2.713, 5.617, 9.409], [7.82, 4.75, 7.399], [2.595, 2.684, 7.675], [5.491, 1.182, 6.512], [2.569, 0.459, 12.438], [6.208, 3.666, 12.564], [5.078, 0.663, 13.159], [6.43, 9.672, 10.19], [7.615, 5.301, 8.917], [2.109, 6.927, 8.655], [10.08, 1.79, 8.512], [6.486, 7.006, 10.617], [6.416, 6.373, 9.125], [4.412, 10.348, 8.474], [3.906, 3.559, 7.995], [4.159, 0.345, 6.938], [0.408, 9.719, 13.034], [7.043, 8.762, 12.511], [9.396, 4.462, 7.236], [3.731, 2.817, 12.49], [4.493, 0.984, 10.728], [6.806, 7.455, 6.629], [1.114, 6.364, 7.523], [6.284, 1.548, 9.009], [2.072, 2.208, 9.112], [2.573, 7.153, 5.494], [4.028, 4.717, 9.116], [5.128, 5.672, 8.463], [0.114, 3.484, 10.485], [9.986, 7.607, 9.715], [6.64, 1.864, 7.443], [7.368, 5.939, 6.374], [10.197, 3.541, 14.878], [9.922, 2.103, 14.144], [0.536, 5.126, 12.615], [0.945, 0.494, 12.274], [9.496, 8.738, 6.701], [3.752, 9.564, 6.046], [1.523, 3.654, 7.002], [3.919, 1.249, 12.187], [0.569, 2.092, 9.753], [4.635, 4.229, 10.524], [0.493, 5.216, 5.306], [8.634, 4.467, 12.029], [6.892, 3.44, 7.166], [1.037, 0.381, 18.884], [9.544, 8.254, 8.262], [1.056, 6.641, 5.931], [9.938, 6.052, 10.291], [9.598, 8.965, 16.21], [0.564, 0.788, 10.712], [3.296, 7.754, 7.91], [2.926, 1.389, 6.785], [8.011, 1.134, 7.046], [8.958, 2.339, 20.189], [4.698, 4.052, 12.124], [10.473, 7.84, 5.749], [5.292, 7.533, 6.014], [9.605, 1.288, 7.018], [10.063, 10.273, 6.636], [5.441, 0.32, 9.632], [0.107, 3.94, 6.298], [7.954, 8.522, 6.159], [10.096, 2.412, 5.909], [7.707, 3.747, 13.138], [0.852, 2.177, 20.733], [8.657, 0.286, 18.6], [2.235, 3.973, 22.596], [8.955, 0.472, 23.978], [7.472, 2.193, 18.91], [4.954, 7.477, 22.402], [3.708, 0.474, 23.987], [6.369, 2.223, 22.877], [4.351, 1.28, 16.118], [9.002, 4.333, 16.503], [2.188, 2.142, 19.052], [10.206, 3.976, 22.392], [9.216, 4.561, 18.443], [10.205, 0.474, 22.396], [5.004, 2.227, 24.354], [2.428, 9.354, 16.973], [4.954, 0.477, 22.4], [1.122, 5.724, 22.878], [6.259, 0.636, 19.029], [8.572, 7.543, 18.785], [3.648, 5.54, 20.15], [10.203, 7.475, 22.393], [2.234, 7.476, 22.598], [6.49, 3.976, 18.937], [10.252, 2.226, 24.352], [7.812, 9.225, 24.402], [7.812, 5.72, 24.407], [7.284, 9.154, 19.105], [6.369, 9.224, 22.88], [6.114, 7.373, 18.9], [5.24, 4.007, 15.819], [2.562, 2.224, 24.413], [9.95, 7.514, 20.286], [9.992, 0.449, 20.246], [0.864, 9.205, 20.696], [2.563, 9.224, 24.412], [8.815, 9.269, 20.582], [3.707, 7.474, 23.989], [7.484, 0.474, 22.586], [4.954, 3.981, 22.402], [2.234, 0.474, 22.599], [6.012, 9.5, 17.316], [1.122, 2.223, 22.881], [6.143, 2.26, 20.8], [7.456, 5.817, 19.11], [6.086, 5.705, 20.767], [10.254, 9.22, 24.352], [8.958, 7.47, 23.979], [10.176, 4.075, 20.27], [7.811, 2.221, 24.401], [4.78, 0.507, 20.354], [4.717, 7.39, 20.296], [1.121, 9.223, 22.881], [2.142, 5.89, 18.876], [7.484, 3.974, 22.587], [7.322, 5.485, 16.838], [3.989, 3.248, 18.424], [2.461, 4.017, 14.844], [7.481, 7.472, 22.594], [3.707, 3.974, 23.988], [10.253, 5.721, 24.349], [8.957, 3.971, 23.977], [0.88, 5.833, 20.689], [3.589, 2.15, 20.557], [5.004, 5.724, 24.364], [8.841, 5.724, 20.594], [2.561, 5.724, 24.408], [4.905, 3.862, 20.253], [0.913, 7.597, 18.775], [8.188, 2.537, 16.986], [5.006, 9.226, 24.358], [6.367, 5.721, 22.885], [1.046, 5.132, 14.481], [4.308, 10.088, 16.762], [4.346, 8.892, 15.05], [10.095, 0.906, 15.183], [3.38, 7.602, 18.744], [10.48, 5.705, 15.905], [8.375, 2.319, 13.568], [3.488, 9.256, 20.537], [2.03, 2.34, 17.02], [3.617, 0.253, 18.599], [7.573, 4.603, 14.576], [6.041, 9.185, 20.724], [4.46, 8.105, 12.684], [6.891, 10.052, 14.883], [0.795, 9.34, 15.216], [2.855, 5.192, 17.13], [8.379, 0.16, 16.336], [2.127, 6.835, 14.391], [0.469, 1.923, 12.95], [4.172, 5.377, 12.9], [3.458, 3.465, 16.561], [1.286, 3.986, 19.021], [4.006, 6.931, 13.983], [5.713, 9.506, 13.676], [2.174, 9.181, 19.067], [5.589, 6.472, 14.986]]}, "run_times": ["melt and quench of 2 cells with the learned potential PET-MAD, 64 runs (170 atoms): 2,797 to 6,468 s each on 4 vCPUs (AMD EPYC, Intel Xeon).", "r²SCAN relaxation in VASP, 127 runs (170 atoms): 1,144 to 11,300 s each on 16 vCPUs (AMD EPYC, Intel Xeon).", "HSE06 single point in VASP, 4 runs (170 atoms): 1,618 to 2,633 s each on 16 vCPUs (AMD EPYC)."]}